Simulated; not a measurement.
{"formula": "C16H16BClFeO3", "space_group": "P-1", "property": "Bader charges", "method": {"name": "r²SCAN+rVV10, with Bader's analysis of the density", "program": "our DFT code", "known_error": "In our tests on over 100 crystals, our DFT code's and VASP's mean charges of an element differed by 0.01 e in the median, and by about 0.3 e at most, in perchlorates, where our DFT code's match a calculation with all the electrons."}, "notes": ["Sites are numbered by element in the order of the structure's list, and are given only where an element's atoms differ by 0.05 e or more.", "A Bader charge is not an oxidation state: in a salt it's usually smaller, and in an alloy it also counts how the atoms share the space.", "Our own script averages the atoms' charges, and gives any maximum of the density on a bond between two like atoms of a non-metal or metalloid to those atoms.", "The remaining notes are on the crystal's structure and ground state.", "In a crystal of molecules, the gap in r²SCAN+rVV10 was typically 35 to 45% narrower than by G₀W₀ in our tests."], "structure": {"cell": {"a": 7.696, "b": 7.986, "c": 13.234, "alpha": 81.19, "beta": 80.35, "gamma": 75.09}, "sites": [["Fe", "2i", 0.2314, 0.4749, 0.1764], ["H", "2i", 0.0054, 0.8873, 0.9221], ["H", "2i", 0.0053, 0.7743, 0.5499], ["H", "2i", 0.052, 0.7639, 0.2876], ["H", "2i", 0.1961, 0.9547, 0.9452], ["H", "2i", 0.1701, 0.844, 0.4554], ["H", "2i", 0.2158, 0.7375, 0.9226], ["H", "2i", 0.161, 0.4514, 0.397], ["H", "2i", 0.2304, 0.6474, 0.5376], ["H", "2i", 0.3135, 0.1331, 0.8056], ["H", "2i", 0.3066, 0.0553, 0.4933], ["H", "2i", 0.3145, 0.3845, 0.6396], ["H", "2i", 0.322, 0.8081, 0.1348], ["H", "2i", 0.4177, 0.2922, 0.5239], ["H", "2i", 0.4055, 0.4781, 0.8519], ["H", "2i", 0.4678, 0.754, 0.3664], ["H", "2i", 0.5057, 0.7022, 0.6923], ["B", "2i", 0.1096, 0.288, 0.2365], ["C", "2i", 0.0435, 0.5701, 0.1145], ["C", "2i", 0.1514, 0.8741, 0.9003], ["C", "2i", 0.1527, 0.8387, 0.7149], ["C", "2i", 0.1473, 0.7813, 0.5339], ["C", "2i", 0.1963, 0.926, 0.7872], ["C", "2i", 0.1924, 0.8809, 0.6091], ["C", "2i", 0.1811, 0.6719, 0.2728], ["C", "2i", 0.2379, 0.5058, 0.3297], ["C", "2i", 0.2792, 0.0633, 0.7504], ["C", "2i", 0.2753, 0.0198, 0.5757], ["C", "2i", 0.3174, 0.1137, 0.6449], ["C", "2i", 0.3239, 0.6959, 0.1918], ["C", "2i", 0.3433, 0.3354, 0.0853], ["C", "2i", 0.3998, 0.267, 0.608], ["C", "2i", 0.4151, 0.4261, 0.2839], ["C", "2i", 0.4674, 0.5446, 0.1989], ["O", "2i", 0.0723, 0.6999, 0.7518], ["O", "2i", 0.0858, 0.3658, 0.9234], ["O", "2i", 0.4212, 0.238, 0.0279], ["Cl", "2i", 0.2467, 0.0773, 0.2825]], "relaxed_in": "r²SCAN+rVV10", "starting_structure": "a measured one from the Crystallography Open Database"}, "values": {"mean_charges_e": {"Fe": 0.7, "H": 0.05, "B": 1.48, "C": 0.1, "O": -1.28, "Cl": -0.74}, "charges_of_unlike_sites_e": {"H1": 0.03, "H2": 0.02, "H3": 0.12, "H4": 0.03, "H5": 0.04, "H6": 0.03, "H7": 0.08, "H8": 0.02, "H9": 0.05, "H10": 0.04, "H11": 0.02, "H12": 0.11, "H13": 0.01, "H14": 0.11, "H15": 0.03, "H16": 0.12, "C1": 0.97, "C2": 0.0, "C3": 0.42, "C4": -0.01, "C5": 0.0, "C6": 0.01, "C7": -0.15, "C8": -0.14, "C9": -0.04, "C10": -0.05, "C11": -0.01, "C12": -0.12, "C13": 0.96, "C14": -0.02, "C15": -0.15, "C16": -0.13, "O1": -1.42, "O2": -1.22, "O3": -1.21}, "mean_basin_volumes_Å3": {"Fe": 10.0, "H": 6.8, "B": 5.4, "C": 10.3, "O": 18.5, "Cl": 29.5}}, "ground_state": {"method": "r²SCAN+rVV10", "program": "our DFT code", "energy_above_hull_meV_per_atom": 223, "magnetic_order": "none"}, "notes_on_the_results": {"notes": ["The basins leave out 3% of the cell, where the density is under 0.001 electrons per bohr³.", "The remaining notes are on the crystal's structure and ground state.", "Its volume ends 7% smaller than in the measured structure from which it began. The calculation leaves out thermal and zero-point expansion."]}, "run_times": {"this_property": ["Our DFT code, r²SCAN+rVV10 single point with Bader charges (76 atoms, 60 k-points): 42 s on 16 vCPUs (AMD EPYC)."]}}